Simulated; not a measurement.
{"material": "amorphous Al₈₀La₂₀ oxide", "family": "amorphous high-κ oxides", "design": {"base": "Al", "second": "La", "second_percent": 20, "third": null, "third_percent": 0, "fourth": null, "fourth_percent": 0, "nitrogen": 0}, "nominal_atomic_percent": {"Al": 32.0, "La": 8.0, "O": 60.0}, "method": "One cell of this glass, which learned potentials quenched from the melt and DFT then relaxed. One cell's values scatter about the glass's. Springs kept the hot anions from pairing. So fast a quench leaves more disorder than a real glass has, and the composition may really crystallise or unmix. VASP then calculated the cells in r²SCAN+rVV10 at one k-point, without spin. A cell counts as relaxed if no force is over 0.15 eV/Å. A learned potential proposes how the ions follow a strain or a field, and directions in which it slides are pinned. That can leave one cell's modulus a fifth too high. The moduli are Voigt's averages, an upper bound. Neighbours are counted within 1.32 times the cation's usual distance to its three nearest anions, and their means are over the cations. The mean bond length averages each kind of bond's median. The formation energy is from the elements' crystals and molecules, whose runs had their own cutoff and k-meshes, with no correction. The electrons' responses are plain r²SCAN's. The spectrum is of independent electrons on a finer mesh, with the empty bands raised by HSE06's shift. Tauc's line is fitted where α is 30,000 to 200,000 per cm, and no gap is given where it ends well below the cells' lowest transitions. The index is at 633 nm, from ε∞ in a finite field, with that spectrum's dispersion.", "check_against_measurements": {"summary": "Against measurements on dense films and bulk glasses of oxides and oxynitrides, this method's mean error, and its root-mean-square error in a change, were: density 1% low and 5% (45 cases); Young's modulus 18% low and 21% (29 cases); index 1% high and 3% (34 cases); dielectric constant κ 3% low and 37% (76 cases); Tauc gap 13% low and 23% (31 cases, and 1 with no value). Over amorphous materials of all sorts, they were 1% high and 2% for 50 bond lengths, and 1% high and 13% for 53 coordination numbers. No formation energy or thermal conductivity was compared.", "properties": {"density": {"bar": "met", "least_change_taken_as_resolved": "12%"}, "Young's modulus": {"bar": "missed, with an error in a change of 21% (23% among films), against a bar of 11% and 64% for predicting no change", "least_change_taken_as_resolved": "26%"}, "refractive index": {"bar": "missed, with an error in a change of 4.1% among films, against a bar of 3.5% and 19% for predicting no change", "least_change_taken_as_resolved": "7%"}, "dielectric constant κ": {"bar": "missed, with an error in a change of 37% (45% among films), against a bar of 15% and 90% for predicting no change", "least_change_taken_as_resolved": "57%"}, "Tauc gap": {"bar": "missed, with an error in a change of 23%, against a bar of 9% and 39% for predicting no change", "least_change_taken_as_resolved": "26%"}, "mean bond length": {"bar": "missed, with an error in a change of 2.7% among films, against a bar of 2% and 22% for predicting no change", "least_change_taken_as_resolved": "4%"}, "mean coordination number": {"bar": "missed, with an error in a change of 13% (15% among films), against a bar of 10% and 69% for predicting no change", "least_change_taken_as_resolved": "17%"}}}, "atoms_in_the_cell": {"Al": 32, "La": 8, "O": 60}, "density_g_per_cm3": 3.91, "youngs_modulus_gpa": 111.667, "mean_coordination": 4.925, "mean_bond_length_angstrom": 2.0, "formation_energy_ev_per_atom": -3.365, "bulk_modulus_gpa": 109.253, "shear_modulus_gpa": 41.991, "failures": [], "structure_from_the_learned_potential": {"cubic_cell_side_angstrom": 10.76, "positions_angstrom": {"Al": [[7.229, 9.496, 4.314], [1.757, 2.505, 4.452], [4.19, 6.568, 1.626], [3.789, 3.578, 2.422], [0.059, 0.315, 8.038], [4.259, 9.515, 5.093], [2.976, 5.407, 4.426], [1.543, 8.162, 4.362], [8.295, 0.356, 1.698], [9.269, 7.006, 10.524], [7.924, 6.851, 5.881], [0.573, 3.313, 7.304], [9.659, 9.037, 6.061], [1.67, 8.728, 9.19], [7.499, 3.429, 1.321], [5.371, 4.523, 10.063], [1.627, 8.529, 1.383], [5.038, 6.975, 4.878], [6.544, 7.429, 0.552], [2.835, 0.329, 3.359], [6.553, 4.609, 3.95], [6.112, 2.485, 8.277], [7.863, 8.069, 8.469], [10.304, 4.39, 0.848], [8.501, 4.468, 9.093], [6.523, 10.339, 9.834], [7.814, 0.279, 6.978], [4.5, 2.005, 0.068], [3.58, 10.165, 0.16], [5.501, 9.724, 2.268], [3.816, 4.424, 7.322], [9.691, 9.986, 10.584]], "La": [[9.251, 3.113, 4.189], [2.23, 5.231, 10.148], [4.651, 7.676, 8.112], [1.049, 1.323, 0.799], [9.565, 6.597, 3.031], [3.209, 0.816, 7.799], [0.362, 6.316, 6.815], [5.527, 1.821, 5.083]], "O": [[10.298, 4.41, 2.589], [3.074, 1.485, 4.971], [3.988, 3.385, 9.823], [8.749, 3.933, 0.075], [2.615, 10.05, 1.669], [9.94, 4.167, 8.038], [1.004, 1.719, 7.711], [4.41, 5.469, 8.648], [9.574, 10.637, 6.815], [1.622, 6.421, 4.782], [6.766, 3.986, 8.952], [5.366, 8.04, 1.729], [8.159, 2.018, 2.185], [0.501, 3.173, 5.516], [3.058, 0.92, 10.227], [7.928, 10.669, 0.045], [7.632, 4.677, 2.58], [4.64, 10.728, 3.472], [5.704, 8.647, 4.348], [7.259, 3.438, 5.033], [4.063, 6.458, 3.457], [5.149, 3.699, 3.501], [2.632, 9.532, 4.319], [2.022, 4.336, 7.577], [7.346, 1.873, 7.278], [9.147, 7.763, 7.153], [7.228, 10.051, 2.648], [2.512, 3.9, 3.682], [0.778, 9.084, 10.692], [10.309, 0.561, 9.653], [1.322, 9.889, 7.953], [1.286, 1.34, 3.191], [0.736, 8.06, 2.79], [4.69, 10.553, 6.427], [9.943, 10.562, 1.519], [6.613, 6.186, 4.752], [2.794, 7.349, 0.842], [8.189, 7.276, 1.142], [8.354, 6.232, 9.239], [4.692, 2.856, 7.212], [9.233, 8.541, 9.678], [3.974, 7.933, 5.935], [7.291, 9.895, 8.181], [3.51, 4.92, 1.364], [6.452, 8.403, 9.831], [9.235, 5.784, 5.249], [7.383, 0.135, 5.279], [3.399, 9.18, 9.494], [5.55, 6.006, 0.305], [0.846, 3.505, 0.157], [3.606, 2.01, 1.695], [0.41, 8.474, 5.608], [5.252, 10.448, 0.624], [5.929, 3.18, 0.588], [6.754, 7.297, 7.17], [1.719, 7.095, 8.61], [4.089, 5.308, 5.802], [10.595, 6.088, 0.402], [5.595, 1.155, 9.375], [8.481, 8.399, 4.812]]}}, "structure_relaxed_by_dft": {"cubic_cell_side_angstrom": 10.761, "positions_angstrom": {"Al": [[7.233, 9.497, 4.307], [1.755, 2.52, 4.451], [4.195, 6.568, 1.628], [3.784, 3.574, 2.423], [0.062, 0.307, 8.032], [4.26, 9.53, 5.087], [2.976, 5.419, 4.43], [1.538, 8.177, 4.36], [8.299, 0.353, 1.695], [9.269, 7.01, 10.519], [7.925, 6.846, 5.877], [0.573, 3.316, 7.317], [9.652, 9.035, 6.057], [1.676, 8.723, 9.193], [7.505, 3.43, 1.329], [5.368, 4.513, 10.084], [1.63, 8.527, 1.384], [5.046, 6.988, 4.875], [6.542, 7.427, 0.551], [2.84, 0.349, 3.354], [6.547, 4.618, 3.944], [6.107, 2.484, 8.288], [7.859, 8.064, 8.47], [10.299, 4.388, 0.84], [8.491, 4.472, 9.092], [6.524, 10.336, 9.83], [7.809, 0.276, 6.98], [4.511, 1.989, 0.083], [3.592, 10.152, 0.162], [5.502, 9.724, 2.274], [3.815, 4.426, 7.329], [9.694, 9.986, 10.58]], "La": [[9.255, 3.145, 4.211], [2.231, 5.219, 10.159], [4.643, 7.666, 8.104], [1.057, 1.315, 0.791], [9.574, 6.593, 3.025], [3.213, 0.818, 7.813], [0.371, 6.321, 6.81], [5.528, 1.829, 5.092]], "O": [[10.301, 4.403, 2.579], [3.078, 1.501, 4.961], [3.993, 3.367, 9.833], [8.74, 3.938, 0.075], [2.625, 10.043, 1.671], [9.941, 4.177, 8.042], [1.001, 1.713, 7.691], [4.403, 5.462, 8.665], [9.568, 10.63, 6.822], [1.624, 6.435, 4.782], [6.759, 3.989, 8.959], [5.362, 8.043, 1.725], [8.175, 2.02, 2.187], [0.506, 3.196, 5.524], [3.062, 0.909, 10.237], [7.932, 10.672, 0.038], [7.634, 4.687, 2.58], [4.644, 10.734, 3.476], [5.702, 8.657, 4.334], [7.25, 3.447, 5.027], [4.072, 6.457, 3.457], [5.146, 3.698, 3.498], [2.631, 9.545, 4.313], [2.023, 4.336, 7.583], [7.339, 1.87, 7.287], [9.145, 7.759, 7.15], [7.231, 10.055, 2.644], [2.511, 3.914, 3.68], [0.784, 9.086, 10.693], [10.316, 0.558, 9.65], [1.326, 9.884, 7.957], [1.278, 1.35, 3.195], [0.736, 8.062, 2.789], [4.69, 10.559, 6.436], [9.95, 10.558, 1.515], [6.613, 6.191, 4.748], [2.8, 7.349, 0.838], [8.191, 7.286, 1.14], [8.34, 6.236, 9.244], [4.692, 2.859, 7.216], [9.236, 8.542, 9.672], [3.978, 7.947, 5.927], [7.292, 9.888, 8.181], [3.522, 4.914, 1.359], [6.448, 8.398, 9.829], [9.233, 5.775, 5.237], [7.387, 0.135, 5.277], [3.406, 9.18, 9.487], [5.56, 5.995, 0.321], [0.835, 3.493, 0.148], [3.606, 1.995, 1.711], [0.402, 8.481, 5.603], [5.262, 10.453, 0.628], [5.933, 3.166, 0.601], [6.753, 7.293, 7.166], [1.707, 7.087, 8.613], [4.083, 5.316, 5.813], [10.592, 6.083, 0.393], [5.596, 1.147, 9.379], [8.476, 8.392, 4.814]]}}, "run_times": ["melt and quench on the learned potential PET-MAD-S 1.6 (with VASP's single points, to correct its pressure), 6 runs (100 atoms): 4,714 to 11,483 s each on 4 vCPUs (AMD EPYC, Intel Xeon).", "r²SCAN+rVV10 relaxation in VASP, 6 runs (100 atoms): 334 to 596 s each on 16 vCPUs (AMD EPYC).", "r²SCAN response to a field in VASP, 4 runs (100 atoms): 1,018 to 1,665 s each on 16 vCPUs (AMD EPYC, Intel Xeon).", "r²SCAN+rVV10 force constants in VASP, 4 runs (100 atoms): 538 to 1,005 s each on 16 vCPUs (AMD EPYC, Intel Xeon).", "r²SCAN+rVV10 elastic constants in VASP, 6 runs (100 atoms): 732 to 1,639 s each on 16 vCPUs (AMD EPYC, Intel Xeon).", "HSE06 levels in VASP, 4 runs (100 atoms): 161 to 260 s each on 16 vCPUs (AMD EPYC, Intel Xeon).", "r²SCAN optical spectrum in VASP, 4 runs (100 atoms): 525 to 1,573 s each on 16 vCPUs (AMD EPYC)."]}